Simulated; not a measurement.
{"formula": "Sr2BiCoO6", "space_group": "I4/m", "property": "dielectric response", "method": {"name": "r²SCAN+U (U = 2.3 eV on Co) finite displacements for the vibrations and the Born charges, by forces and Berry phases, and HSE06 perturbation theory for the electronic permittivity, at 0 K, in its magnetic order", "program": "dft", "known_error": "In our tests of this method on magnetic insulators in which HSE06 gave a value, most of them with a U, the electronic permittivity was typically 5% from the measured one (12 crystals, whose mean errors reached 10%), and the static one typically 7% (15, many measured at room temperature, whose mean errors reached 21%)."}, "notes": ["Perturbation theory here doesn't take r²SCAN with spin, so the electronic permittivity is HSE06's, on the same structure.", "The indices and the reflectance, at normal incidence, hold well below the gap and above the vibrations, and the polarisability is by Clausius and Mossotti's relation. A single permittivity is a mean over directions, and the single index and the reflectance follow from the mean electronic permittivity. The principal indices are listed lowest first, and the birefringence is their spread.", "Tensors have x along a and y in the plane of a and b, and a Born tensor is that of the atom at its site's listed position, with a row for each direction of the field. An element's sites are numbered in the structure's order.", "The listed frequencies are harmonic, at Γ and transverse, with each degenerate set given once, and a negative one is imaginary. Stability away from Γ wasn't calculated.", "The values leave out spin–orbit coupling.", "The remaining notes are on the crystal's structure and ground state.", "In our tests on oxides, the gap in r²SCAN with a U missed measured ones by 0.5 eV on average, and was about as often too wide as too narrow.", "r²SCAN+U can choose the wrong magnetic order, or give one to a crystal that really has none."], "caution": "Some of these results are doubtful; see the notes after them.", "values": {"static_permittivity": null, "electronic_permittivity": 5.45, "ionic_permittivity": null, "refractive_index": 2.33, "principal_refractive_indices": [2.27, 2.27, 2.457], "birefringence": 0.187, "reflectance_below_the_gap": 0.16, "electronic_polarisability_Å3_per_formula_unit": 18.8, "static_permittivity_tensor": null, "electronic_permittivity_tensor": [[5.15, 0, 0], [0, 5.15, 0], [0, 0, 6.04]], "born_charges_e": [{"site": "Sr", "mean": 2.51, "tensor": [[2.41, 0.06, 0], [-0.06, 2.41, 0], [0, 0, 2.69]]}, {"site": "Bi", "mean": 5.56, "tensor": [[4.99, 0.73, 0], [-0.73, 4.99, 0], [0, 0, 6.69]]}, {"site": "Co", "mean": 4.45, "tensor": [[3.92, -0.58, 0], [0.58, 3.92, 0], [0, 0, 5.51]]}, {"site": "O1", "mean": -2.75, "tensor": [[-1.7, 0.01, 0], [-0.01, -1.7, 0], [0, 0, -4.86]]}, {"site": "O2", "mean": -2.38, "tensor": [[-2.6, -0.86, 0], [-0.71, -2.57, 0], [0, 0, -1.97]]}], "infrared_active_frequencies_cm-1": [122, 152, 211, 235, 236, 285, 300, 547, 553], "permittivity_that_each_adds": null, "other_optical_frequencies_cm-1": [-66, 141, 152, 223, 272, 357, 372, 456, 490, 657], "highest_polar_longitudinal_frequency_cm-1": 710}, "structure": {"cell": {"a": 5.724, "c": 8.042}, "sites": [["Sr", "4d", 0, 0.5, 0.25], ["Bi", "2a", 0, 0, 0], ["Co", "2b", 0, 0, 0.5], ["O", "4e", 0, 0, 0.2642], ["O", "8h", 0.2008, 0.3026, 0]], "relaxed_in": "r²SCAN+U (U = 2.3 eV on Co)", "starting_structure": "a calculated one from the Alexandria database"}, "ground_state": {"method": "r²SCAN+U", "program": "dft", "energy_above_hull_meV_per_atom": 36, "magnetic_order": "antiferromagnetic"}, "notes_on_the_results": {"notes": ["The static permittivity is too unsure to count as a result. A vibration at Γ is imaginary, at 66i cm⁻¹, so in r²SCAN+U the crystal would distort, unless zero-point motion or heat holds it. The ions' response holds only at a minimum. As calculated, the static permittivity would be 23.4 in the plane of a and b and 27.0 along c, with a mean of 24.6.", "The lowest optical vibration's kinetic energy is 86% O and 14% Sr, and the highest one's 100% O.", "By site, the lowest vibration's kinetic energy is 53% O1, 33% O2 and 14% Sr.", "Where the gap without exact exchange is narrow or closed, as it is here, HSE06's electronic permittivity can be far off.", "The structure's symmetry forbids piezoelectricity.", "For comparison, the crystal was relaxed again and calculated wholly in PBEsol, with a U of 3.32 eV on Co. Its volume there is 0.8% smaller. Its gap on the k-mesh is then 0.73 eV. That gives a mean electronic permittivity of 8.33 and no firm static one, with the lowest vibration at 75i cm⁻¹. That relaxation, and any run in PBEsol with phonons or Berry phases, count in this record's times, but not in its values."]}, "run_times": {"this_property": ["r²SCAN+U finite-difference Γ-point phonons with their ground state (20 atoms, 96 k-points, spin-polarised): 3.7 min on 16 vCPUs (AMD EPYC).", "r²SCAN+U single point with Berry-phase polarisation, 14 runs (20 atoms, 245 k-points, spin-polarised): 8 to 84 s each on 16 vCPUs, summing to 8.3 min.", "HSE06 single point (20 atoms, 36 k-points, spin-polarised): 3.2 min on 16 vCPUs (Intel Xeon).", "HSE06 DFPT permittivity and Born charges with their ground state (20 atoms, 36 k-points, further k-points of its own for the field's response, spin-polarised): 5.0 min on 32 vCPUs (AMD EPYC).", "PBEsol+U single point, 5 runs (20 atoms, spin-polarised): from 8 s (36 k-points, light settings) to 24 s (150 k-points) on 4 vCPUs (AMD EPYC), summing to 65 s.", "PBEsol+U single point (20 atoms, 256 k-points, spin-polarised): 12 s on 16 vCPUs (AMD EPYC).", "PBEsol+U search for the lowest filling of the orbitals, 2 runs (20 atoms, 18 k-points, spin-polarised, light settings): 4 to 29 s each on 4 vCPUs (AMD EPYC).", "PBEsol+U relaxation (20 atoms, 72 k-points, spin-polarised, 6 steps): 12 s on 16 vCPUs (AMD EPYC).", "PBEsol+U single point with band energies, 2 runs (20 atoms, 150 k-points, spin-polarised): 9 s (bands at 11 k-points) and 23 s (bands at 99 k-points) on 16 vCPUs (AMD EPYC).", "PBEsol+U DFPT Γ-point phonons, permittivity and Born charges with their ground state (20 atoms, 150 k-points, further k-points of its own for the field's response, spin-polarised): 2.2 min on 16 vCPUs (AMD EPYC).", "Together these used 7.7 vCPU-hours."]}}